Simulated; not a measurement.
{"material": "amorphous SiO₂/largely crystalline HfO₂ with an oxide layer of 75% Sc and 25% Ta", "family": "dipole layers between amorphous silica and largely crystalline hafnia", "design": {"dopant": "Ta", "codopant": "Sc", "share": 75}, "added_cations_1e14_per_cm2": {"Sc": 5.44, "Ta": 1.81}, "method": "Learned potentials made this structure. NEP89 quenched the two films, and PET-MAD relaxed them, and then, with every mass set to 25 u, melted the middle of the stack at 5000 K, held it at 3200 K for 4.5 ps, cooled it to 1400 K in 9 ps and then to 100 K, and relaxed it. r²SCAN at 500 eV (PAW, Γ point, dipole correction) then relaxed it for up to 12 steps, towards 0.12 eV/Å. Atoms tagged 0 stayed where the potentials put them, and those tagged 2 moved as one body. The undoped stacks' and crystalline oxides' values were calculated beforehand in the DFT code, with the same PAW files. A threshold shift is the vacuum step of a blank, which is the same stack with a layer of HfO₂, less this stack's.", "check_against_measurements": "This method missed its check: for six elements, differences between mean shifts were 0.32 V off, where 0.25 was allowed and predicting no change gives 0.44. That supports a large change's direction, and not its size. The other quantities are unchecked. Measured with Sc alone, in other stacks: −0.05 V for a whole film of its oxide, with fixed charge taken out (Adachi et al., ECS Transactions 11(4), 157, 2007).", "limits": "There is no silicon channel, gate metal or fixed charge, and the layer was put at the interface by hand. The potentials have no explicit long-range electrostatics. PET-MAD's energies favour large dipoles more than r²SCAN's do, so it probably exaggerates differences between layers. The slab's free faces can set its gap. The melt's height is fixed by an assumed volume for each oxide, which the added thickness mostly repeats.", "note": "This is one small glass. Its step scatters from glass to glass by 0.6 to 1.2 V, depending on the layer, so only the mean of many is a prediction. A state's shares are as the DFT code divides it among the atoms, and another division would give other shares.", "zero_of_the_shifts": "The blank only adds HfO₂ to HfO₂, which should shift nothing, yet its vacuum step lies 0.26 ± 0.05 V from that of the stack with no layer, for an unknown cause. So the zero of these shifts is unsure by about that much, and those from the blank were mostly more negative than the measured ones. This layer's mean shift is negative from the blank and positive from the stack with no layer, so the calculation doesn't show which way it moves a threshold.", "threshold_shift_of_all_cells_V": {"mean": -0.131, "standard_error": 0.081, "cells": 126, "mean_from_the_stack_with_no_layer": 0.129}, "r2SCAN": {"vacuum_step_hafnia_less_silica_eV": -2.124, "slab_gap_eV": 3.542, "highest_filled_state_shares": {"O": 0.95, "Si": 0.03, "Hf": 0.0, "Sc": 0.02, "Ta": 0.0}, "lowest_empty_state_shares": {"O": 0.34, "Si": 0.0, "Hf": 0.11, "Sc": 0.02, "Ta": 0.54}, "threshold_shift_V": 0.848, "largest_force_left_eV_per_angstrom": 0.141, "dopants": {"Sc": {"effective_coordination_number": 4.6, "oxygen_bond_angstrom": 2.05, "share_of_its_oxygens_on_Si": 0.26, "share_of_its_oxygens_on_Hf": 0.61}, "Ta": {"effective_coordination_number": 5.07, "oxygen_bond_angstrom": 1.948, "share_of_its_oxygens_on_Si": 0.0, "share_of_its_oxygens_on_Hf": 0.8}}, "Si_O_Si_bridges": 45, "oxygens_on_one_Si": 6, "O_O_bonds": 0}, "structure_from_the_learned_potentials": {"cell_angstrom": [10.5, 10.5, 29.0], "elements": "O O O O O O Si O Si Si Si O O O O O Si Si Si O O O O O O Si Si Si O O O Si O O O O Si O O O O Si O O O O Si Si O O Si Si O O Si O O O O O Si Si Si Si O O O Si O O O Si O O Hf O O Hf Hf Hf O O O Hf O O O O Hf O O O Hf O O Hf O O O O Hf O Hf O O Hf O O O O O O Hf Hf Hf O Hf Hf O O O Hf Hf O Hf O O O Hf O Hf O O O O O O O O Hf Hf O O Hf O O O Sc Sc O Sc O O Sc O Sc O Ta Sc O O O Ta O O O", "tags": "0100011001001011101011011001110111101000011011110111000011000001101010102222111211211221221221212221112212222111221111111222111212112121212222111111111111111111111111", "positions_angstrom": [[2.609, 7.785, 8.292], [6.004, 5.437, 11.884], [5.663, 5.964, 8.509], [4.306, 8.141, 6.343], [8.296, 1.01, 6.18], [0.296, 3.89, 15.786], [0.124, 9.509, 11.458], [8.242, 5.737, 7.504], [5.286, 4.387, 8.442], [1.268, 7.747, 13.521], [10.488, 8.053, 6.457], [6.395, 3.799, 7.433], [0.069, 1.324, 16.348], [2.153, 3.563, 5.723], [5.407, 3.771, 9.907], [1.105, 2.05, 9.756], [1.14, 2.741, 11.233], [8.825, 5.439, 6.017], [1.268, 7.874, 9.208], [3.838, 4.085, 7.78], [2.47, 2.112, 11.853], [1.212, 4.349, 11.311], [0.274, 1.742, 6.013], [4.807, 2.969, 12.218], [7.97, 6.697, 12.679], [6.728, 1.001, 6.51], [0.624, 3.317, 6.258], [3.099, 10.387, 14.248], [7.647, 6.608, 9.915], [1.054, 9.192, 10.136], [6.477, 1.127, 8.138], [5.606, 0.306, 9.298], [10.141, 2.554, 11.867], [6.696, 10.054, 10.202], [4.562, 1.04, 10.356], [6.797, 8.0, 7.528], [8.798, 2.924, 11.004], [1.538, 8.068, 5.94], [9.853, 0.628, 8.208], [2.889, 5.972, 6.268], [6.051, 10.086, 6.086], [2.06, 5.708, 11.389], [9.142, 2.935, 9.411], [4.785, 4.361, 5.364], [4.035, 0.442, 12.992], [8.284, 4.401, 11.336], [4.002, 1.581, 11.822], [10.428, 2.296, 8.697], [9.567, 6.902, 5.719], [8.8, 1.846, 14.483], [7.732, 0.074, 11.309], [7.554, 5.856, 11.384], [9.976, 4.324, 5.688], [4.895, 9.647, 8.408], [7.15, 6.618, 8.321], [6.222, 2.207, 5.526], [2.034, 6.471, 12.831], [1.429, 6.616, 10.213], [7.487, 4.775, 5.254], [0.604, 3.731, 7.812], [3.409, 4.463, 6.246], [5.507, 8.925, 7.09], [6.265, 3.812, 5.813], [4.925, 4.343, 11.351], [3.588, 5.222, 11.153], [0.049, 7.833, 8.109], [0.573, 0.192, 12.431], [2.859, 7.511, 6.708], [0.182, 8.177, 12.388], [9.984, 9.557, 6.108], [7.762, 1.72, 11.256], [9.77, 0.587, 6.601], [8.94, 3.545, 21.732], [1.947, 8.796, 21.738], [7.19, 10.21, 22.217], [3.69, 1.15, 23.746], [0.17, 2.216, 19.727], [5.52, 8.466, 19.608], [1.977, 3.296, 19.62], [5.442, 2.297, 23.32], [8.992, 10.072, 18.2], [0.222, 7.308, 20.038], [3.696, 8.842, 23.697], [0.24, 0.746, 18.307], [1.914, 10.03, 18.149], [1.944, 6.074, 21.929], [7.193, 6.401, 23.741], [2.001, 1.056, 14.636], [7.192, 4.96, 22.215], [1.943, 3.547, 21.734], [6.147, 2.026, 14.964], [5.445, 3.543, 21.733], [3.692, 10.209, 22.22], [3.776, 7.392, 19.882], [8.942, 8.794, 21.735], [7.18, 5.817, 17.746], [0.194, 6.401, 23.743], [5.441, 0.823, 21.931], [7.193, 1.152, 23.741], [7.174, 2.129, 19.883], [9.161, 2.96, 16.118], [9.166, 4.992, 18.184], [8.941, 2.298, 23.317], [3.694, 3.592, 23.691], [6.032, 8.35, 14.614], [1.944, 7.546, 23.321], [1.943, 0.824, 21.93], [0.192, 1.152, 23.744], [3.694, 6.399, 23.742], [5.32, 4.71, 17.92], [7.325, 7.397, 19.209], [5.604, 4.983, 14.919], [0.192, 10.211, 22.22], [3.693, 4.96, 22.215], [9.014, 8.597, 19.563], [0.225, 9.887, 20.071], [5.487, 3.303, 19.559], [3.663, 6.01, 18.443], [7.163, 4.682, 19.908], [9.142, 9.73, 14.852], [5.198, 7.278, 17.712], [5.443, 7.546, 23.317], [1.942, 2.297, 23.319], [0.192, 8.842, 23.695], [7.359, 0.385, 14.581], [3.633, 9.928, 20.106], [7.739, 6.72, 16.04], [8.942, 0.821, 21.929], [1.999, 8.676, 19.636], [5.441, 8.795, 21.732], [7.138, 0.654, 18.362], [7.208, 9.845, 20.048], [5.443, 6.072, 21.927], [0.218, 4.716, 20.101], [7.19, 8.843, 23.691], [7.169, 10.241, 12.765], [7.192, 3.594, 23.693], [5.543, 2.031, 17.872], [0.19, 3.594, 23.69], [0.192, 4.962, 22.216], [8.943, 7.546, 23.32], [8.943, 6.073, 21.929], [5.339, 9.928, 18.278], [8.86, 3.406, 19.619], [9.745, 7.503, 17.778], [1.951, 7.194, 18.126], [7.414, 3.994, 16.627], [9.376, 7.971, 15.783], [10.488, 0.605, 14.255], [3.663, 3.312, 16.038], [6.637, 6.582, 14.164], [9.122, 9.842, 10.953], [3.725, 4.72, 20.034], [5.369, 8.968, 16.294], [2.322, 8.981, 13.853], [1.82, 2.621, 16.013], [0.464, 7.375, 14.873], [0.331, 6.066, 18.602], [3.671, 0.733, 18.446], [6.948, 10.308, 16.458], [2.021, 2.036, 17.97], [3.958, 10.145, 15.605], [5.522, 3.458, 15.963], [1.873, 4.783, 18.183], [8.777, 2.117, 17.97], [3.738, 2.204, 19.833]]}, "structure_after_r2SCAN": {"cell_angstrom": [10.5, 10.5, 29.0], "elements": "O O O O O O Si O Si Si Si O O O O O Si Si Si O O O O O O Si Si Si O O O Si O O O O Si O O O O Si O O O O Si Si O O Si Si O O Si O O O O O Si Si Si Si O O O Si O O O Si O O Hf O O Hf Hf Hf O O O Hf O O O O Hf O O O Hf O O Hf O O O O Hf O Hf O O Hf O O O O O O Hf Hf Hf O Hf Hf O O O Hf Hf O Hf O O O Hf O Hf O O O O O O O O Hf Hf O O Hf O O O Sc Sc O Sc O O Sc O Sc O Ta Sc O O O Ta O O O", "tags": "0100011001001011101011011001110111101000011011110111000011000001101010102222111211211221221221212221112212222111221111111222111212112121212222111111111111111111111111", "positions_angstrom": [[2.609, 7.785, 8.292], [6.108, 5.431, 11.842], [5.663, 5.964, 8.509], [4.306, 8.141, 6.343], [8.296, 1.01, 6.18], [0.598, 3.935, 15.52], [0.247, 9.487, 11.384], [8.242, 5.737, 7.504], [5.286, 4.387, 8.442], [1.434, 7.772, 13.483], [10.488, 8.053, 6.457], [6.395, 3.799, 7.433], [0.341, 1.372, 16.126], [2.153, 3.563, 5.723], [5.463, 3.756, 9.894], [1.18, 2.056, 9.706], [1.254, 2.711, 11.193], [8.825, 5.439, 6.017], [1.28, 7.823, 9.188], [3.838, 4.085, 7.78], [2.586, 2.072, 11.799], [1.345, 4.313, 11.351], [0.274, 1.742, 6.013], [4.887, 2.988, 12.219], [8.136, 6.651, 12.585], [6.728, 1.001, 6.51], [0.624, 3.317, 6.258], [3.338, 10.36, 14.211], [7.706, 6.578, 9.881], [1.162, 9.158, 10.084], [6.477, 1.127, 8.138], [5.657, 0.278, 9.284], [10.254, 2.543, 11.838], [6.776, 10.0, 10.134], [4.673, 1.042, 10.35], [6.797, 8.0, 7.528], [8.874, 2.842, 11.017], [1.538, 8.068, 5.94], [9.853, 0.628, 8.208], [2.889, 5.972, 6.268], [6.051, 10.086, 6.086], [2.148, 5.701, 11.359], [9.173, 2.866, 9.423], [4.785, 4.361, 5.364], [4.246, 0.412, 12.944], [8.315, 4.307, 11.325], [4.125, 1.577, 11.806], [10.465, 2.278, 8.68], [9.567, 6.902, 5.719], [9.062, 1.913, 14.293], [7.832, -0.056, 11.246], [7.675, 5.804, 11.32], [9.976, 4.324, 5.688], [4.895, 9.647, 8.408], [7.15, 6.618, 8.321], [6.222, 2.207, 5.526], [2.173, 6.49, 12.785], [1.438, 6.56, 10.19], [7.487, 4.775, 5.254], [0.604, 3.731, 7.812], [3.409, 4.463, 6.246], [5.507, 8.925, 7.09], [6.265, 3.812, 5.813], [4.997, 4.347, 11.328], [3.684, 5.247, 11.096], [0.049, 7.833, 8.109], [0.745, 0.227, 12.237], [2.859, 7.511, 6.708], [0.326, 8.212, 12.383], [9.984, 9.557, 6.108], [7.892, 1.594, 11.34], [9.77, 0.587, 6.601], [9.242, 3.214, 21.365], [2.249, 8.465, 21.372], [7.492, 9.879, 21.851], [3.992, 0.819, 23.379], [0.442, 1.916, 19.347], [5.764, 8.195, 19.257], [2.31, 2.962, 19.271], [5.744, 1.966, 22.953], [9.304, 9.734, 17.735], [0.506, 7.004, 19.658], [3.997, 8.51, 23.33], [0.545, 0.473, 17.93], [2.152, 9.698, 17.765], [2.245, 5.743, 21.563], [7.495, 6.07, 23.375], [2.274, 1.07, 14.517], [7.494, 4.629, 21.849], [2.244, 3.215, 21.368], [6.306, 1.898, 14.642], [5.747, 3.212, 21.366], [3.993, 9.878, 21.854], [4.027, 7.064, 19.529], [9.244, 8.463, 21.369], [7.437, 5.694, 17.391], [0.495, 6.069, 23.377], [5.742, 0.492, 21.565], [7.494, 0.82, 23.375], [7.444, 1.789, 19.583], [9.467, 3.002, 15.924], [9.476, 4.585, 17.769], [9.243, 1.966, 22.95], [3.995, 3.261, 23.324], [5.552, 7.931, 14.261], [2.246, 7.214, 22.955], [2.244, 0.493, 21.564], [0.493, 0.821, 23.377], [3.996, 6.068, 23.375], [5.667, 4.499, 17.656], [7.573, 7.106, 18.949], [5.708, 4.806, 14.66], [0.494, 9.88, 21.853], [3.994, 4.629, 21.849], [9.293, 8.302, 19.203], [0.494, 9.586, 19.704], [5.799, 2.997, 19.212], [3.936, 5.696, 18.087], [7.489, 4.365, 19.603], [9.466, 9.783, 14.615], [5.462, 7.029, 17.409], [5.745, 7.215, 22.951], [2.244, 1.966, 22.953], [0.493, 8.511, 23.328], [7.673, 0.441, 14.337], [3.916, 9.596, 19.706], [7.762, 6.794, 15.746], [9.244, 0.49, 21.562], [2.27, 8.355, 19.261], [5.742, 8.463, 21.366], [7.441, 0.381, 17.994], [7.543, 9.554, 19.679], [5.745, 5.741, 21.56], [0.5, 4.424, 19.735], [7.492, 8.512, 23.325], [7.302, 10.004, 12.698], [7.494, 3.263, 23.327], [5.931, 1.814, 17.481], [0.491, 3.262, 23.324], [0.494, 4.63, 21.85], [9.245, 7.215, 22.954], [9.245, 5.742, 21.563], [5.671, 9.677, 17.946], [9.117, 3.081, 19.278], [9.852, 7.11, 17.483], [2.201, 6.863, 17.759], [7.656, 3.946, 16.208], [9.476, 8.021, 15.583], [10.773, 0.676, 14.062], [3.936, 3.235, 15.991], [6.623, 6.416, 13.891], [9.23, 9.75, 10.878], [3.998, 4.394, 19.671], [5.595, 8.713, 15.954], [2.488, 9.005, 13.816], [2.083, 2.658, 15.839], [0.638, 7.406, 14.841], [0.592, 5.736, 18.232], [3.953, 0.403, 17.946], [7.2, 10.028, 16.031], [2.325, 1.7, 17.66], [4.169, 10.13, 15.609], [5.774, 3.306, 15.714], [2.146, 4.429, 17.827], [8.922, 1.869, 17.608], [4.077, 1.87, 19.416]]}, "run_times": ["melt and quench of 2 cells with the learned potential PET-MAD, 64 runs (166 atoms): 2,144 to 5,477 s each on 4 vCPUs (AMD EPYC, Intel Xeon).", "r²SCAN relaxation, 127 runs (166 atoms): 121 to 1,001 s each on 16 vCPUs (AMD EPYC, Intel Xeon).", "HSE06 single point, 4 runs (166 atoms): 422 to 528 s each on 16 vCPUs (AMD EPYC)."]}